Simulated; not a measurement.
{"material": "amorphous SiO₂/largely crystalline HfO₂ with an oxide layer of 75% Ti and 25% Ge", "family": "dipole layers between amorphous silica and largely crystalline hafnia", "design": {"dopant": "Ti", "codopant": "Ge", "share": 25}, "added_cations_1e14_per_cm2": {"Ge": 1.81, "Ti": 5.44}, "method": "Learned potentials made this structure. NEP89 quenched the two films, and PET-MAD relaxed them, and then, with every mass set to 25 u, melted the middle of the stack at 5000 K, held it at 3200 K for 4.5 ps, cooled it to 1400 K in 9 ps and then to 100 K, and relaxed it. r²SCAN at 500 eV (PAW, Γ point, dipole correction) then relaxed it for up to 12 steps, towards 0.12 eV/Å. Atoms tagged 0 stayed where the potentials put them, and those tagged 2 moved as one body. The undoped stacks' and crystalline oxides' values were calculated beforehand in the DFT code, with the same PAW files. A threshold shift is the vacuum step of a blank, which is the same stack with a layer of HfO₂, less this stack's.", "check_against_measurements": "This method missed its check: for six elements, differences between mean shifts were 0.32 V off, where 0.25 was allowed and predicting no change gives 0.44. That supports a large change's direction, and not its size. The other quantities are unchecked. No measured shift was compared for Ge. Measured with Ti alone, in other stacks: about +0.25 V for 1 nm of its oxide (Maeng et al., Applied Physics Letters 96, 082905, 2010).", "limits": "There is no silicon channel, gate metal or fixed charge, and the layer was put at the interface by hand. The potentials have no explicit long-range electrostatics. PET-MAD's energies favour large dipoles more than r²SCAN's do, so it probably exaggerates differences between layers. The slab's free faces can set its gap. The melt's height is fixed by an assumed volume for each oxide, which the added thickness mostly repeats.", "note": "This is one small glass. Its step scatters from glass to glass by 0.6 to 1.2 V, depending on the layer, so only the mean of many is a prediction. A state's shares are as the DFT code divides it among the atoms, and another division would give other shares.", "zero_of_the_shifts": "The blank only adds HfO₂ to HfO₂, which should shift nothing, yet its vacuum step lies 0.26 ± 0.05 V from that of the stack with no layer, for an unknown cause. So the zero of these shifts is unsure by about that much, and those from the blank were mostly more negative than the measured ones. This layer's mean shift is negative from the blank and positive from the stack with no layer, so the calculation doesn't show which way it moves a threshold.", "threshold_shift_of_all_cells_V": {"mean": -0.078, "standard_error": 0.054, "cells": 124, "mean_from_the_stack_with_no_layer": 0.187}, "r2SCAN": {"vacuum_step_hafnia_less_silica_eV": -1.499, "slab_gap_eV": 2.908, "highest_filled_state_shares": {"Si": 0.0, "O": 0.94, "Hf": 0.06, "Ge": 0.0, "Ti": 0.0}, "lowest_empty_state_shares": {"Si": 0.0, "O": 0.22, "Hf": 0.04, "Ge": 0.0, "Ti": 0.74}, "threshold_shift_V": -0.643, "largest_force_left_eV_per_angstrom": 0.098, "dopants": {"Ge": {"effective_coordination_number": 3.96, "oxygen_bond_angstrom": 1.758, "share_of_its_oxygens_on_Si": 0.12, "share_of_its_oxygens_on_Hf": 0.38}, "Ti": {"effective_coordination_number": 4.58, "oxygen_bond_angstrom": 1.892, "share_of_its_oxygens_on_Si": 0.17, "share_of_its_oxygens_on_Hf": 0.58}}, "Si_O_Si_bridges": 42, "oxygens_on_one_Si": 12, "O_O_bonds": 0}, "structure_from_the_learned_potentials": {"cell_angstrom": [10.5, 10.5, 29.0], "elements": "Si Si O O O Si O Si Si O O Si O O Si O O O O O O Si O O Si Si Si Si O O O Si O O O O Si O Si O O O O O Si O O O Si O O Si O Si O O Si O O O Si O Si O O O O O Si O Si O Hf O Hf O O O O O O O O O Hf Hf Hf Hf O O O O O O O Hf Hf Hf O O O O O Hf Hf O O O O Hf O Hf O O O Hf O Hf Hf O Hf O O Hf O O O O Hf Hf Hf O Hf O O O O O Hf O Hf O O O Ge O O O O O Ge O Ti Ti O O O O Ti Ti O Ti O O O O O Ti", "tags": "110100111011100001001011010000100110001000000011011111000101111100111011111111111121212121222112112221222221222212122122121212212121112121111222111111111111111111111111", "positions_angstrom": [[8.129, 1.032, 12.034], [5.722, 7.545, 9.485], [6.332, 1.3, 5.173], [3.034, 2.278, 9.736], [5.314, 8.679, 8.381], [4.929, 1.329, 6.027], [1.765, 1.63, 13.182], [7.192, 3.411, 10.271], [1.105, 8.553, 12.384], [9.841, 3.925, 6.9], [5.701, 2.811, 9.844], [10.148, 7.096, 11.209], [9.548, 1.515, 12.772], [1.359, 10.039, 5.42], [8.41, 9.022, 7.367], [3.289, 8.158, 5.6], [5.456, 6.79, 6.396], [7.058, 4.515, 11.497], [3.045, 9.826, 7.613], [9.927, 9.384, 6.938], [4.521, 6.607, 9.998], [8.284, 3.799, 7.362], [1.231, 3.367, 11.33], [2.583, 8.423, 12.914], [10.483, 0.13, 6.065], [3.23, 8.759, 14.388], [7.74, 1.018, 5.948], [6.879, 6.454, 7.091], [4.402, 2.863, 6.107], [0.426, 1.409, 6.935], [0.868, 0.959, 10.782], [3.821, 6.833, 6.379], [3.861, 0.31, 5.337], [1.71, 5.463, 12.695], [9.561, 5.18, 19.882], [8.003, 7.577, 6.762], [0.567, 2.962, 7.326], [3.082, 6.84, 7.858], [1.465, 2.328, 10.122], [7.867, 2.301, 6.934], [8.279, 9.181, 8.959], [9.19, 0.723, 5.194], [6.716, 6.516, 8.71], [3.444, 5.372, 5.753], [4.472, 10.071, 8.386], [1.948, 3.514, 6.752], [6.901, 0.794, 13.019], [4.521, 0.217, 9.875], [2.856, 9.693, 5.982], [4.011, 7.405, 14.752], [7.961, 2.097, 10.839], [3.484, 5.807, 9.04], [6.384, 8.406, 10.681], [9.588, 7.652, 17.188], [8.104, 3.951, 8.954], [0.556, 2.949, 8.944], [3.469, 4.04, 6.702], [10.486, 7.396, 12.838], [7.447, 10.14, 6.729], [2.037, 9.279, 15.394], [4.488, 1.804, 10.343], [0.446, 9.916, 12.881], [1.366, 4.946, 11.221], [0.832, 8.178, 10.797], [3.98, 4.497, 8.207], [5.157, 0.792, 7.56], [2.326, 5.358, 10.021], [8.673, 7.482, 10.857], [0.554, 0.948, 12.387], [7.414, 4.981, 6.666], [7.929, 8.86, 10.487], [10.41, 5.578, 10.811], [8.116, 6.682, 19.761], [0.654, 3.721, 18.182], [6.229, 8.77, 18.23], [7.342, 5.06, 18.659], [2.398, 0.471, 19.462], [3.336, 6.471, 17.073], [5.093, 4.361, 16.7], [2.231, 8.275, 20.191], [4.351, 2.324, 18.209], [9.105, 2.673, 19.937], [2.4, 9.505, 23.818], [6.3, 7.708, 19.929], [2.397, 2.821, 22.293], [1.569, 5.524, 16.904], [5.897, 8.07, 22.298], [0.965, 4.691, 20.017], [4.148, 6.667, 21.812], [7.378, 2.445, 17.992], [9.399, 9.502, 23.823], [7.647, 9.189, 22.006], [2.397, 1.445, 23.765], [0.358, 0.608, 17.99], [0.957, 6.391, 15.226], [4.15, 0.156, 23.39], [3.544, 7.138, 19.035], [5.079, 1.144, 13.702], [2.398, 6.696, 23.768], [0.648, 9.189, 22.002], [0.651, 6.668, 21.811], [9.536, 8.564, 15.841], [0.648, 3.939, 22.0], [5.898, 2.822, 22.293], [7.649, 0.155, 23.391], [2.395, 4.254, 23.819], [7.646, 6.669, 21.812], [2.197, 3.027, 20.11], [4.147, 1.418, 21.809], [7.648, 5.405, 23.391], [0.65, 1.417, 21.807], [9.398, 2.821, 22.292], [9.961, 6.077, 17.305], [5.899, 4.25, 23.822], [9.315, 10.434, 20.003], [4.147, 5.405, 23.394], [7.649, 1.417, 21.808], [0.39, 10.004, 16.164], [0.649, 5.405, 23.39], [9.398, 6.692, 23.766], [0.56, 9.505, 19.669], [4.148, 3.939, 22.005], [4.545, 5.438, 19.398], [9.398, 8.071, 22.297], [1.787, 6.049, 18.944], [4.151, 9.192, 22.001], [9.398, 1.441, 23.761], [9.598, 7.942, 20.246], [2.399, 8.072, 22.296], [4.358, 1.03, 19.788], [0.649, 0.156, 23.389], [0.352, 8.548, 17.879], [5.596, 4.029, 18.705], [0.354, 3.704, 14.329], [5.897, 9.499, 23.827], [8.442, 1.03, 15.522], [9.399, 4.252, 23.82], [5.645, 1.605, 15.804], [7.813, 1.075, 19.718], [5.978, 10.456, 19.79], [8.984, 3.903, 18.274], [5.899, 1.439, 23.76], [7.649, 3.939, 22.003], [5.895, 6.69, 23.768], [7.154, 1.291, 16.619], [4.285, 8.87, 18.338], [6.104, 5.541, 14.26], [5.845, 2.609, 20.212], [2.506, 4.039, 15.97], [3.701, 2.42, 14.574], [7.347, 4.782, 13.276], [8.194, 7.806, 18.03], [0.24, 5.596, 13.844], [9.204, 2.622, 14.823], [7.68, 3.17, 13.912], [4.488, 1.788, 11.943], [9.051, 3.562, 16.298], [7.319, 10.426, 17.701], [1.631, 1.861, 18.407], [1.714, 2.488, 14.808], [5.949, 7.338, 16.738], [5.036, 6.268, 15.712], [8.435, 10.073, 11.386], [4.288, 9.953, 14.154], [0.329, 1.339, 15.268], [2.391, 1.761, 16.755], [8.919, 5.531, 13.528], [4.047, 2.86, 16.343]]}, "structure_after_r2SCAN": {"cell_angstrom": [10.5, 10.5, 29.0], "elements": "Si Si O O O Si O Si Si O O Si O O Si O O O O O O Si O O Si Si Si Si O O O Si O O O O Si O Si O O O O O Si O O O Si O O Si O Si O O Si O O O Si O Si O O O O O Si O Si O Hf O Hf O O O O O O O O O Hf Hf Hf Hf O O O O O O O Hf Hf Hf O O O O O Hf Hf O O O O Hf O Hf O O O Hf O Hf Hf O Hf O O Hf O O O O Hf Hf Hf O Hf O O O O O Hf O Hf O O O Ge O O O O O Ge O Ti Ti O O O O Ti Ti O Ti O O O O O Ti", "tags": "110100111011100001001011010000100110001000000011011111000101111100111011111111111121212121222112112221222221222212122122121212212121112121111222111111111111111111111111", "positions_angstrom": [[8.317, 0.998, 12.018], [5.737, 7.553, 9.491], [6.332, 1.3, 5.173], [3.097, 2.318, 9.773], [5.314, 8.679, 8.381], [4.929, 1.329, 6.027], [1.953, 1.626, 13.136], [7.278, 3.36, 10.291], [1.295, 8.452, 12.432], [9.841, 3.925, 6.9], [5.787, 2.756, 9.879], [10.228, 7.081, 11.293], [9.744, 1.432, 12.77], [1.359, 10.039, 5.42], [8.41, 9.022, 7.367], [3.289, 8.158, 5.6], [5.456, 6.79, 6.396], [7.176, 4.428, 11.549], [3.045, 9.826, 7.613], [9.927, 9.384, 6.938], [4.528, 6.616, 10.0], [8.284, 3.799, 7.362], [1.234, 3.342, 11.32], [2.763, 8.211, 12.96], [10.483, 0.13, 6.065], [3.495, 8.606, 14.379], [7.74, 1.018, 5.948], [6.879, 6.454, 7.091], [4.402, 2.863, 6.107], [0.426, 1.409, 6.935], [0.991, 0.919, 10.751], [3.821, 6.833, 6.379], [3.861, 0.31, 5.337], [1.832, 5.405, 12.677], [9.902, 4.893, 19.928], [8.003, 7.577, 6.762], [0.567, 2.962, 7.326], [3.082, 6.84, 7.858], [1.51, 2.325, 10.102], [7.867, 2.301, 6.934], [8.279, 9.181, 8.959], [9.19, 0.723, 5.194], [6.716, 6.516, 8.71], [3.444, 5.372, 5.753], [4.472, 10.071, 8.386], [1.948, 3.514, 6.752], [7.106, 0.757, 13.018], [4.51, 0.204, 9.874], [2.856, 9.693, 5.982], [4.327, 7.307, 14.809], [8.115, 2.072, 10.836], [3.496, 5.812, 9.039], [6.445, 8.386, 10.688], [9.939, 7.497, 17.233], [8.104, 3.951, 8.954], [0.556, 2.949, 8.944], [3.469, 4.04, 6.702], [10.61, 7.364, 12.919], [7.447, 10.14, 6.729], [2.352, 9.151, 15.424], [4.543, 1.783, 10.366], [0.731, 9.868, 12.895], [1.404, 4.916, 11.213], [0.966, 8.094, 10.857], [3.98, 4.497, 8.207], [5.157, 0.792, 7.56], [2.317, 5.346, 9.987], [8.769, 7.489, 10.892], [0.755, 0.891, 12.367], [7.414, 4.981, 6.666], [7.994, 8.838, 10.493], [10.439, 5.557, 10.887], [8.48, 6.411, 19.755], [0.978, 3.509, 18.222], [6.577, 8.533, 18.284], [7.686, 4.794, 18.69], [2.752, 0.202, 19.485], [3.64, 6.27, 17.081], [5.364, 4.127, 16.741], [2.616, 7.984, 20.209], [4.714, 2.025, 18.212], [9.479, 2.358, 19.954], [2.791, 9.147, 23.824], [6.646, 7.408, 19.962], [2.789, 2.463, 22.299], [1.857, 5.333, 16.937], [6.288, 7.712, 22.304], [1.311, 4.452, 20.065], [4.539, 6.309, 21.818], [7.714, 2.198, 18.0], [9.79, 9.143, 23.829], [8.039, 8.831, 22.012], [2.788, 1.087, 23.771], [0.686, 0.416, 18.044], [1.256, 6.235, 15.267], [4.541, -0.202, 23.396], [3.911, 6.878, 19.037], [5.278, 1.023, 13.674], [2.79, 6.337, 23.774], [1.039, 8.83, 22.009], [1.042, 6.31, 21.818], [9.874, 8.434, 15.9], [1.039, 3.58, 22.006], [6.289, 2.464, 22.299], [8.04, -0.204, 23.397], [2.787, 3.896, 23.825], [8.038, 6.311, 21.818], [2.551, 2.758, 20.118], [4.538, 1.06, 21.815], [8.04, 5.047, 23.398], [1.042, 1.059, 21.813], [9.79, 2.463, 22.298], [10.29, 5.917, 17.369], [6.291, 3.892, 23.828], [9.643, 10.104, 19.982], [4.539, 5.047, 23.4], [8.041, 1.059, 21.814], [0.72, 9.874, 16.212], [1.04, 5.046, 23.396], [9.79, 6.334, 23.772], [0.933, 9.234, 19.729], [4.54, 3.581, 22.011], [4.892, 5.152, 19.387], [9.79, 7.713, 22.303], [2.153, 5.785, 18.977], [4.543, 8.833, 22.007], [9.79, 1.083, 23.767], [10.008, 7.623, 20.258], [2.791, 7.713, 22.302], [4.739, 0.702, 19.781], [1.04, -0.202, 23.395], [0.731, 8.35, 17.908], [5.948, 3.749, 18.704], [0.576, 3.609, 14.366], [6.289, 9.141, 23.833], [8.713, 0.889, 15.502], [9.79, 3.894, 23.826], [5.902, 1.406, 15.792], [8.174, 0.784, 19.716], [6.374, 10.147, 19.845], [9.326, 3.626, 18.323], [6.291, 1.081, 23.766], [8.04, 3.581, 22.009], [6.287, 6.332, 23.774], [7.418, 1.088, 16.605], [4.634, 8.658, 18.399], [6.293, 5.37, 14.296], [6.204, 2.29, 20.21], [2.776, 3.85, 16.008], [3.924, 2.252, 14.602], [7.545, 4.666, 13.304], [8.549, 7.634, 18.084], [0.436, 5.508, 13.893], [9.444, 2.499, 14.835], [7.932, 3.074, 13.95], [4.614, 1.712, 11.962], [9.331, 3.409, 16.334], [7.573, 10.2, 17.652], [1.976, 1.634, 18.476], [1.955, 2.382, 14.817], [6.259, 7.072, 16.819], [5.278, 6.088, 15.771], [8.58, 10.04, 11.358], [4.518, 9.808, 14.044], [0.62, 1.203, 15.29], [2.68, 1.573, 16.798], [9.107, 5.43, 13.541], [4.32, 2.628, 16.384]]}, "run_times": ["melt and quench of 2 cells with the learned potential PET-MAD, 64 runs (168 atoms): 2,078 to 5,121 s each on 4 vCPUs (AMD EPYC, Intel Xeon).", "r²SCAN relaxation, 128 runs (168 atoms): 101 to 669 s each on 16 vCPUs (AMD EPYC, Intel Xeon).", "HSE06 single point, 4 runs (168 atoms): 376 to 597 s each on 16 vCPUs (AMD EPYC)."]}